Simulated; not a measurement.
{"formula": "Mo3CrB4", "space_group": "Amm2", "property": "electric field gradients and quadrupole couplings", "method": {"name": "r²SCAN", "program": "dft", "known_error": "In our tests on 74 crystals, none a known magnet or with a U, 83 quadrupole couplings lay typically 10% from the measured ones, but small ones can be far off, and in four salts with nearly degenerate d orbitals Fe's Mössbauer splittings were mostly 1.6 to 3 times too large."}, "notes": ["The gradients are for atoms at rest. Vzz is the tensor's principal value of largest size. A coupling is the size of eQVzz/h, for the isotope's tabulated quadrupole moment Q (Stone, IAEA, INDC(NDS)-0833, 2021). A site's number counts its element's sites in the structure's order.", "The gradients are those of the magnetic state, whose order, uneven filling of the orbitals or slight distortion can give a site a gradient or an asymmetry that the structure's symmetry forbids. Where it makes a site's atoms differ, the largest is given. An NQR line leaves out the hyperfine field of that order, which would split it.", "The remaining notes are on the crystal's structure and ground state.", "r²SCAN puts the magnetic metals Cr, Fe and Co too low in energy beside many of their compounds, so one that has been made can seem unstable, most of all where that element is among its competing phases.", "r²SCAN can give a metal moments that are too large, or that the real one lacks, and can choose the wrong order."], "caution": "Some of these results are doubtful; see the notes after them.", "structure": {"cell": {"a": 6.07, "b": 3.147, "c": 8.341}, "sites": [["Mo", "2a", 0, 0, 0], ["Mo", "4c", 0.254, 0, 0.2899], ["Cr", "2b", 0.5, 0, 0.0044], ["B", "2a", 0, 0, 0.7053], ["B", "2b", 0.5, 0, 0.7014], ["B", "4c", 0.2577, 0, 0.5803]], "relaxed_in": "r²SCAN", "starting_structure": "a calculated one, made by putting other elements into a structure from the Materials Project or the Crystallography Open Database and relaxing it with the learned potential PET-OMat"}, "values": {"sites": {"Mo1": {"Vzz_1e21_V_per_m2": -3.3, "asymmetry": 0.41, "isotope": "95Mo", "quadrupole_coupling_size_MHz": 1.75, "highest_NQR_line_MHz": 0.51}, "Mo2": {"Vzz_1e21_V_per_m2": 2.95, "asymmetry": 0.44, "isotope": "95Mo", "quadrupole_coupling_size_MHz": 1.57, "highest_NQR_line_MHz": 0.454}, "Cr": {"Vzz_1e21_V_per_m2": -1.26, "asymmetry": 0.31, "isotope": "53Cr", "quadrupole_coupling_size_MHz": 4.59, "highest_NQR_line_MHz": 2.33}, "B1": {"Vzz_1e21_V_per_m2": -0.23, "asymmetry": 0.54, "Vzz_axis": "along b", "isotope": "11B", "quadrupole_coupling_size_MHz": 0.223, "highest_NQR_line_MHz": 0.117}, "B2": {"Vzz_1e21_V_per_m2": 0.22, "asymmetry": 0.42, "Vzz_axis": "along c", "isotope": "11B", "quadrupole_coupling_size_MHz": 0.22, "highest_NQR_line_MHz": 0.113}, "B3": {"Vzz_1e21_V_per_m2": 0.24, "asymmetry": 0.15, "Vzz_axis": "towards a neighbouring B", "isotope": "11B", "quadrupole_coupling_size_MHz": 0.238, "highest_NQR_line_MHz": 0.119}}}, "ground_state": {"method": "r²SCAN", "program": "dft", "energy_above_hull_meV_per_atom": 27, "magnetic_order": "ferromagnetic"}, "notes_on_the_results": {"notes": ["By Löwdin's projections, B1's p orbital along the axis of Vzz holds 0.90 electrons, and the two across it 0.85 each on average; B2's p orbital along the axis of Vzz holds 0.89 electrons, and the two across it 0.87 each on average; B3's p orbital along the axis of Vzz holds 0.84 electrons, and the two across it 0.89 each on average. These counts move charge from anions to cations, so they compare only between sites with like neighbours, and to about 0.03 electron. In our tests an imbalance of under 0.2 electron followed the gradient poorly.", "At Mo1, Mo2 and Cr, a coarser mesh of k-points may change the gradient by up to a quarter, or by 0.04 × 10²¹ V/m² where it is small.", "The remaining notes are on the crystal's structure and ground state.", "Another structure of this formula, one from OQMD in space group Imm2, lies 15 meV per atom below the crystal."]}, "run_times": {"this_property": ["r²SCAN single point with electric field gradients, 2 runs (8 atoms, spin-polarised): 45 s (2,240 k-points) and 2.0 min (5,082 k-points) on 16 vCPUs (AMD EPYC).", "r²SCAN single point (8 atoms, 1,176 k-points, spin-polarised): 33 s on 16 vCPUs (AMD EPYC).", "Together these used 53 vCPU-minutes."]}}